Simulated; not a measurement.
{"formula": "In2Cr2F7", "space_group": "Cmmm", "property": "phonon spectrum", "method": {"name": "harmonic phonons by finite displacements in r²SCAN+U+rVV10", "program": "Our DFT code for the forces and phonopy 4.13 for the interpolation, with our own scripts for the force constants and sums", "known_error": "In our tests of r²SCAN, 11 of 136 crystals with a measured structure had an imaginary mode, and in 7 crystals whose lowest mode was at 20i to 73i cm⁻¹, VASP's lay within 9 cm⁻¹ of it."}, "notes": ["The force constants are from frozen waves at 6 distinct wavevectors, on a superlattice that is at least 10 Å across.", "The electrons are smeared by 0.15 eV, which weakens any anomaly that comes from the Fermi surface.", "The zone's boundary is listed only where a wave doubles the cell.", "r²SCAN can invent an imaginary mode in a magnetic metal: in our test it gave a stable ferromagnet (hcp Co) a large one, in two programs.", "The k-points can move a metal's low modes far: in our tests a denser mesh raised one by half in one metal, and made a large imaginary one real in another.", "The dispersion's lines are in the reciprocal axes of the conventional cell, and run from Γ up to the wave that doubles the primitive cell. A point with * is interpolated, which is least sure for the lowest branches, and can make a real mode imaginary.", "A negative frequency is an imaginary one.", "Wavevectors q are in the reciprocal axes of the conventional cell. After ≡ comes the shortest equivalent one.", "The remaining notes are on the crystal's structure and ground state.", "r²SCAN+U+rVV10 can choose the wrong magnetic order, or give one to a crystal that really has none."], "caution": "Some of these results are doubtful; see the notes after them.", "structure": {"cell": {"a": 6.409, "b": 8.659, "c": 5.43}, "sites": [["In", "4g", 0.2762, 0, 0], ["Cr", "4j", 0, 0.2415, 0.5], ["F", "2c", 0.5, 0, 0.5], ["F", "4k", 0, 0, 0.2465], ["F", "8m", 0.25, 0.25, 0.2621]], "relaxed_in": "r²SCAN+U+rVV10 (U = 1 eV on Cr)", "starting_structure": "a calculated one from the Alexandria database"}, "values": {"has_imaginary_modes": true, "most_imaginary_frequency_cm-1": -231, "most_imaginary_at": "q = (1/2, 1/2, 1/2)", "highest_frequency_cm-1": 415, "optical_frequencies_at_gamma_cm-1": [-172, 24, 27, 39, 51, 64, 70, 71, 115, 115, 136, 155, 156, 186, 188, 208, 224, 228, 250, 268, 278, 287, 297, 327, 362, 371, 386, 386, 386, 391], "frequencies_at_zone_boundary_cm-1": {"q = (1/2, 1/2, 1/2)": [-231, -68, -26, -11, 60, 81, 83, 89, 95, 108, 108, 117, 118, 157, 172, 184, 184, 186, 194, 203, 216, 252, 260, 264, 265, 281, 293, 353, 360, 363, 370, 398, 399], "q = (1/2, 1/2, 0)": [-194, -178, -124, 18, 22, 61, 61, 77, 83, 102, 103, 120, 126, 139, 161, 163, 193, 194, 194, 200, 214, 231, 240, 249, 270, 299, 307, 358, 361, 367, 375, 404, 415], "q = (0, 0, 1/2)": [-161, -70, -49, 47, 50, 54, 68, 68, 70, 100, 100, 127, 135, 140, 156, 172, 177, 180, 194, 237, 240, 262, 262, 282, 284, 285, 296, 362, 373, 375, 378, 389, 395], "q = (1, 0, 0) ≡ (0, 1, 0)": [-150, -86, 20, 29, 63, 70, 74, 91, 92, 92, 102, 117, 124, 138, 166, 171, 186, 198, 220, 225, 226, 226, 255, 276, 277, 286, 312, 350, 368, 382, 388, 389, 397], "q = (1, 0, 1/2) ≡ (0, 1, 1/2)": [-143, -69, -24, 30, 60, 62, 69, 82, 98, 108, 116, 124, 151, 155, 167, 189, 206, 207, 213, 213, 227, 263, 268, 274, 275, 283, 292, 353, 366, 371, 375, 376, 396]}, "dispersion_cm-1": {"(ζ, 0, 0)": {"ζ = 0": [-172, 0, 0, 0, 24, 27, 39, 51, 64, 70, 71, 115, 115, 136, 155, 156, 186, 188, 208, 224, 228, 250, 268, 278, 287, 297, 327, 362, 371, 385, 385, 386, 391], "ζ = 1/2*": [-179, -162, -158, 13, 34, 38, 69, 71, 83, 102, 103, 115, 137, 154, 159, 165, 174, 176, 191, 208, 227, 229, 235, 264, 273, 295, 310, 359, 360, 364, 377, 403, 410], "ζ = 1": [-150, -86, 20, 29, 63, 70, 74, 91, 92, 92, 102, 117, 124, 138, 166, 171, 186, 198, 220, 225, 226, 226, 255, 276, 277, 286, 312, 350, 368, 382, 388, 389, 397]}, "(0, ζ, 0)": {"ζ = 0": [-172, 0, 0, 0, 24, 27, 39, 51, 64, 70, 71, 115, 115, 136, 155, 156, 186, 188, 208, 224, 228, 250, 268, 278, 287, 297, 327, 362, 371, 385, 385, 386, 391], "ζ = 1/2*": [-167, -55, 16, 34, 43, 47, 60, 62, 81, 105, 107, 109, 115, 148, 153, 163, 183, 191, 204, 223, 234, 238, 266, 272, 282, 289, 316, 356, 372, 376, 388, 392, 400], "ζ = 1": [-150, -86, 20, 29, 63, 70, 74, 91, 92, 92, 102, 117, 124, 138, 166, 171, 186, 198, 220, 225, 226, 226, 255, 276, 277, 286, 312, 350, 368, 382, 388, 389, 397]}, "(0, 0, ζ)": {"ζ = 0": [-172, 0, 0, 0, 24, 27, 39, 51, 64, 70, 71, 115, 115, 136, 155, 156, 186, 188, 208, 224, 228, 250, 268, 278, 287, 297, 327, 362, 371, 385, 385, 386, 391], "ζ = 1/4*": [-167, -62, -34, 28, 44, 45, 56, 68, 72, 72, 109, 126, 127, 132, 145, 163, 182, 191, 192, 229, 244, 247, 265, 278, 292, 292, 308, 362, 372, 380, 382, 390, 392], "ζ = 1/2": [-161, -70, -49, 47, 50, 54, 68, 68, 70, 100, 100, 127, 135, 140, 156, 172, 177, 180, 194, 237, 240, 262, 262, 282, 284, 285, 296, 362, 373, 375, 378, 389, 395]}}, "density_of_states": {"bin_width_cm-1": 25, "percent_of_modes": [2, 4, 7, 8, 7, 6, 5, 8, 5, 6, 7, 6, 2, 0, 9, 7, 2], "percent_imaginary": 8.9}, "mean_frequency_cm-1": null, "zero_point_energy_meV_per_atom": null, "vibrational_entropy_J_per_K_mol_atoms": null, "isochoric_heat_capacity_J_per_K_mol_atoms": null}, "ground_state": {"method": "r²SCAN+U+rVV10", "program": "our DFT code", "energy_above_hull_meV_per_atom": 198, "magnetic_order": "antiferromagnetic"}, "notes_on_the_results": {"notes": ["The imaginary modes weren't calculated again with more k-points, although too few can make one where the bands are steep.", "There are imaginary modes at 6 of the 6 wavevectors that were calculated. The lowest calculated mode is 231i cm⁻¹ at q = (1/2, 1/2, 1/2). It has 97% of its kinetic energy on F. F moves furthest. So the crystal, as calculated, would distort at 0 K, unless zero-point motion prevents it. Heat can make such a structure stable, which harmonic phonons can't show.", "The sums over the modes don't count as values, since they need every mode to be real. With every imaginary mode, which is 8.9% of all, taken as a real one of the same size, the sums over the zone give a mean frequency of 198 cm⁻¹, a zero-point energy of 36.8 meV per atom, and at 298 K an entropy of 32.8 and a heat capacity of 22.7 J/(K·mol of atoms). The lowest gap in the spectrum runs from 327 to 349 cm⁻¹.", "It's calculated as a metal, without LO–TO splitting, so if the real crystal has a gap, the top of each band of modes may be too low.", "The forces are those of its calculated antiferromagnetic order at 0 K.", "The remaining notes are on the crystal's structure and ground state.", "The crystal comes out as a metal with its U, which suits insulators: a U favours moments, and an order of charges or orbitals that would open a gap can be missed."]}, "run_times": {"this_property": ["Our DFT code, r²SCAN+U+rVV10 single point, 50 runs (spin-polarised): from 29 s (22 atoms, 240 k-points) to 19 min (44 atoms, 120 k-points) on 16 vCPUs, summing to 4.0 h.", "phonopy, phonon spectrum and thermal properties from given force constants (11 atoms): 2 s on 4 vCPUs (AMD EPYC).", "phonopy, phonon density of states from given force constants (11 atoms): 1 s on 4 vCPUs (AMD EPYC).", "phonopy, phonon dispersion from given force constants (11 atoms): 1 s on 4 vCPUs (AMD EPYC).", "Together these used 63 vCPU-hours."]}}